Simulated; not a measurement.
{"material": "amorphous Si₈₆P₁₄ oxide", "nominal_atomic_percent": {"O": 67.43, "P": 4.56, "Si": 28.01}, "how_its_cells_were_made": "The learned potential PET-MAD-S 1.6 cooled 6 melts of about 99 atoms (starting temperature 4200 to 4500 K) at 92 to 99 K/ps, with its pressure corrected to DFT's, to 45% of their starting temperature, and then to 300 K in a few ps. VASP, in r²SCAN+rVV10 without spin, then relaxed each glass's atoms and volume at 0 K. Springs kept the hot anions from pairing. So fast a quench leaves more disorder than a real glass has, and the composition may really crystallise or unmix.", "cell": "Number 6 of 6. One cell's values scatter about the glass's.", "atoms_in_the_cell": {"O": 66, "P": 4, "Si": 28}, "structure": {"method": "A learned potential's quench, last relaxed in r²SCAN+rVV10 by our DFT code.", "cubic_cell_side_angstrom": 11.495, "positions_angstrom": {"O": [[4.88, 10.35, 5.54], [1.96, 3.26, 11.22], [6.31, 11.4, 9.86], [9.91, 8.91, 10.48], [11.07, 11.01, 9.26], [8.0, 8.45, 0.66], [7.47, 2.29, 8.68], [8.68, 10.12, 2.66], [7.01, 8.94, 9.72], [10.25, 2.12, 5.01], [1.76, 11.14, 0.97], [4.43, 5.99, 7.5], [1.5, 1.07, 3.07], [2.81, 7.31, 0.38], [10.75, 9.5, 4.04], [7.64, 10.75, 7.81], [7.19, 6.57, 10.74], [5.22, 9.82, 7.97], [7.75, 9.95, 5.16], [4.41, 4.26, 11.47], [10.43, 8.77, 1.61], [4.02, 3.83, 8.87], [9.46, 0.0, 6.26], [11.14, 6.79, 4.65], [3.47, 9.75, 10.98], [10.84, 6.26, 7.17], [3.72, 7.12, 2.78], [1.97, 5.48, 4.65], [5.54, 1.38, 7.69], [9.02, 4.98, 9.83], [10.01, 4.51, 5.4], [5.86, 3.83, 6.87], [0.13, 1.77, 0.9], [4.03, 0.67, 3.69], [3.56, 8.37, 7.03], [10.86, 11.17, 2.13], [9.96, 6.57, 0.26], [0.13, 1.92, 9.8], [6.15, 10.72, 3.24], [3.18, 3.96, 6.46], [11.29, 3.75, 3.33], [0.94, 9.36, 10.72], [5.34, 8.16, 0.17], [1.91, 0.16, 9.88], [2.68, 4.93, 1.68], [6.41, 8.1, 6.59], [7.71, 6.45, 8.13], [7.79, 2.19, 6.08], [10.96, 4.07, 11.27], [2.9, 3.03, 4.12], [3.85, 7.51, 9.53], [4.68, 7.92, 4.92], [0.73, 3.41, 5.66], [8.62, 6.64, 5.7], [3.71, 9.58, 3.31], [8.94, 8.72, 7.1], [0.04, 8.46, 8.44], [6.36, 4.57, 9.58], [8.23, 0.76, 4.03], [2.13, 8.03, 4.49], [1.87, 6.61, 7.97], [0.96, 0.92, 7.62], [11.45, 6.1, 9.69], [1.15, 6.82, 2.46], [5.43, 2.21, 10.37], [3.43, 2.37, 1.7]], "P": [[10.23, 9.86, 2.73], [10.96, 3.47, 4.73], [0.67, 0.67, 9.01], [3.58, 8.15, 3.93]], "Si": [[10.14, 6.11, 5.73], [11.2, 9.43, 9.68], [6.51, 10.17, 8.82], [7.86, 7.48, 6.89], [8.52, 10.21, 6.58], [4.4, 4.38, 7.4], [9.57, 8.14, 0.38], [7.57, 5.63, 9.51], [2.57, 6.52, 1.74], [7.67, 10.76, 3.77], [0.42, 2.78, 11.18], [3.12, 3.67, 0.78], [2.97, 1.77, 3.15], [8.93, 1.27, 5.39], [6.19, 1.37, 9.23], [4.71, 10.75, 3.99], [5.0, 9.0, 6.51], [6.69, 2.47, 7.22], [5.07, 3.76, 10.1], [6.84, 8.09, 11.08], [0.31, 6.86, 8.31], [3.87, 8.18, 10.99], [0.69, 0.55, 1.78], [2.05, 10.49, 11.03], [2.2, 3.98, 5.2], [3.4, 7.13, 8.01], [10.34, 5.43, 10.65], [1.13, 6.74, 4.09]]}}, "density": {"method": "The volume that VASP's r²SCAN+rVV10 gave after the learned potential's quench.", "known_error": "It was 4% from the measured density (root mean square) in 45 oxide glasses and dense films.", "caution": "Some of these results are doubtful; see the notes after them.", "g_per_cm3": 2.15, "notes_on_the_results": {"caution": ["In this cell, 9.2% of the volume lies over 2.2 Å from any atom, where another cell of this glass has 3%. Such holes can put the density, the conductivity and the dielectric constants far under a dense film's."]}}, "thermal_conductivity": {"method": "Calculated by the harmonic theory of Allen and Feldman, in r²SCAN+rVV10 without spin, by our plane-wave PAW DFT code. That relaxed the cell's atoms again at its volume, to 0.003 eV/Å, and found its force constants by perturbation theory, at 500 eV and Γ. They were interpolated to 4×4×4 wavevectors, with the long-ranged forces of the Born charges. A mode's diffusivity sums its couplings to the others by the heat flux, and we gave that sum's delta function a Gaussian's standard deviation of 1.6 meV, which is four spacings of the lower half of the modes. The modes have Bose–Einstein statistics, and the structure is frozen at every temperature. Anharmonicity, the long free paths of sound waves, any electrons' heat and a film's interfaces are left out.", "known_error": "It usually reads low, and it failed its check on films. For about 55 bulk oxide glasses at room temperature, it gave a median 0.8 of the measured value, and 0.65 to 1.1 for eight in ten. About a quarter of those were measured as diffusivities, which we multiplied by our own heat capacities. For 19 oxide and nitride films the median was 0.8 too, but that range was 0.5 to 1.6, and it predicted the changes between one laboratory's films no better than assuming none. In–Zn and In–Ga–Zn oxides read 0.45 to 0.75, and no oxide of Hf or Zr could be checked. Other temperatures are nearly unchecked, and the cold values can be much lower still, as Si₃N₄'s was at 100 K.", "at_300_k_w_per_m_k": 0.815, "along_x_y_and_z_at_300_k_w_per_m_k": [0.778, 0.972, 0.695], "by_temperature_w_per_m_k": {"100 K": 0.408, "150 K": 0.565, "200 K": 0.675, "250 K": 0.755, "300 K": 0.815, "400 K": 0.899, "500 K": 0.951, "600 K": 0.986}}, "dielectric_response": {"method": "Perturbation theory in r²SCAN+rVV10 by our DFT code, on a shifted 2×2×2 mesh, with the ions' part from the harmonic modes at Γ. One soft mode can dominate that part in a cell.", "known_error": "These weren't themselves checked against measurements. In 356 oxide cells both constants were a median 2% above those of a method in VASP, whose static constant erred by about 25% against measured oxides. That one was 1.6 to 1.8 times too high for five of nine films with much La or Zr, and only 0.4 to 0.6 of the four highest measured constants, those of Nb₂O₅, SrTa₂O₆, LaLuO₃ and a bismuth borate.", "electronic_dielectric_constant": 2.09, "static_dielectric_constant": 3.72, "mean_born_charges_e": {"O": -1.56, "P": 3.32, "Si": 3.2}}, "run_times": ["r²SCAN+rVV10 relaxation, perturbation theory with a field and Allen–Feldman sums in our DFT code (98 atoms): 653 s on 16 vCPUs (AMD EPYC)."]}